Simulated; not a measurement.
{"formula": "Mn(SO4)2", "space_group": "C2/m", "property": "infrared spectrum", "method": {"name": "r²SCAN+U+rVV10 (U = 1.7 eV on Mn), from the harmonic vibrations at Γ and the Born charges, with those charges from Berry phases, and with the electronic permittivity in HSE06", "program": "dft", "known_error": "In our tests of r²SCAN on 200 measured infrared and Raman lines of 41 crystals, half of the frequencies were within 1.6% and nine in ten within 7%, soft ones worst, but no intensity was compared with a measurement; none of those tests was on a magnet."}, "notes": ["In our tests HSE06's electronic permittivity was 5% below the measured one in MnO, and 7 to 25% below PBEsol+U's in four oxides.", "By symmetry, the optical modes are 9Ag + 6Bg, seen in Raman spectra alone; and 6Au + 9Bu, seen in infrared spectra alone.", "Only a few kinds of bond are examined in naming a mode's motion, so it may also stretch others.", "The lines are at their harmonic, transverse frequencies. Stability away from Γ wasn't calculated. Intensities are areas, averaged over directions and for a mole of the formula as it's written. A relative one has the largest as 100, and is null where symmetry forbids the line. Brackets give the direction of the field that is absorbed. Only the main shares of the kinetic energy are given.", "The remaining notes are on the crystal's structure and ground state.", "In our tests on oxides, the gap in r²SCAN with a U missed measured ones by 0.5 eV on average, and was about as often too wide as too narrow.", "r²SCAN+U+rVV10 can choose the wrong magnetic order, or give one to a crystal that really has none."], "caution": "The crystal's structure or ground state is in some doubt; see the notes after the results.", "structure": {"cell": {"a": 9.196, "b": 6.656, "c": 4.486, "beta": 98.91}, "sites": [["Mn", "2a", 0, 0, 0], ["S", "4i", 0.1954, 0, 0.6547], ["O", "4i", 0.1641, 0, 0.3171], ["O", "4i", 0.3498, 0, 0.7463], ["O", "8j", 0.1126, 0.1724, 0.777]], "relaxed_in": "r²SCAN+U+rVV10 (U = 1.7 eV on Mn)", "starting_structure": "a calculated one from the Alexandria database"}, "values": {"infrared_active_lines": 15, "strongest_line_cm-1": 992, "its_intensity_km_per_mol": 3097, "total_intensity_km_per_mol": 8806, "highest_polar_longitudinal_frequency_cm-1": 1377, "lines": [{"frequency_cm-1": 82, "symmetry": "Bg", "relative_intensity": null, "raman_active": true, "kinetic_energy": "O 74%, S 26%", "motion": "shifts SO₄ groups"}, {"frequency_cm-1": 131, "symmetry": "Au (∥ b)", "relative_intensity": 0, "raman_active": false, "kinetic_energy": "O 73%, Mn 23%", "motion": "turns SO₄ groups"}, {"frequency_cm-1": 172, "symmetry": "Ag", "relative_intensity": null, "raman_active": true, "kinetic_energy": "O 81%, S 19%"}, {"frequency_cm-1": 211, "symmetry": "Ag", "relative_intensity": null, "raman_active": true, "kinetic_energy": "O 82%, S 18%", "motion": "shifts SO₄ groups"}, {"frequency_cm-1": 220, "symmetry": "Bg", "relative_intensity": null, "raman_active": true, "kinetic_energy": "O 95%", "motion": "turns SO₄ groups"}, {"frequency_cm-1": 241, "symmetry": "Au (∥ b)", "relative_intensity": 0, "raman_active": false, "kinetic_energy": "O 79%, Mn 20%", "motion": "turns SO₄ groups"}, {"frequency_cm-1": 243, "symmetry": "Bu (⊥ b)", "relative_intensity": 6, "raman_active": false, "kinetic_energy": "O 95%", "motion": "turns SO₄ groups"}, {"frequency_cm-1": 279, "symmetry": "Ag", "relative_intensity": null, "raman_active": true, "kinetic_energy": "O 70%, S 30%", "motion": "shifts SO₄ groups"}, {"frequency_cm-1": 322, "symmetry": "Bg", "relative_intensity": null, "raman_active": true, "kinetic_energy": "O 88%"}, {"frequency_cm-1": 322, "symmetry": "Bu (⊥ b)", "relative_intensity": 43, "raman_active": false, "kinetic_energy": "Mn 64%, O 32%"}, {"frequency_cm-1": 357, "symmetry": "Au (∥ b)", "relative_intensity": 0, "raman_active": false, "kinetic_energy": "O 57%, S 22%, Mn 20%"}, {"frequency_cm-1": 367, "symmetry": "Bg", "relative_intensity": null, "raman_active": true, "kinetic_energy": "O 94%", "motion": "bends SO₄ groups"}, {"frequency_cm-1": 389, "symmetry": "Au (∥ b)", "relative_intensity": 0, "raman_active": false, "kinetic_energy": "O 92%", "motion": "bends SO₄ groups"}, {"frequency_cm-1": 475, "symmetry": "Bu (⊥ b)", "relative_intensity": 6, "raman_active": false, "kinetic_energy": "Mn 63%, O 31%"}, {"frequency_cm-1": 536, "symmetry": "Ag", "relative_intensity": null, "raman_active": true, "kinetic_energy": "O 94%", "motion": "bends SO₄ groups"}, {"frequency_cm-1": 540, "symmetry": "Bu (⊥ b)", "relative_intensity": 3, "raman_active": false, "kinetic_energy": "O 79%, S 21%", "motion": "bends SO₄ groups"}, {"frequency_cm-1": 567, "symmetry": "Ag", "relative_intensity": null, "raman_active": true, "kinetic_energy": "O 76%, S 24%", "motion": "bends SO₄ groups"}, {"frequency_cm-1": 576, "symmetry": "Bu (⊥ b)", "relative_intensity": 43, "raman_active": false, "kinetic_energy": "O 88%", "motion": "bends SO₄ groups"}, {"frequency_cm-1": 586, "symmetry": "Au (∥ b)", "relative_intensity": 3, "raman_active": false, "kinetic_energy": "O 88%", "motion": "bends SO₄ groups"}, {"frequency_cm-1": 595, "symmetry": "Bg", "relative_intensity": null, "raman_active": true, "kinetic_energy": "O 90%", "motion": "bends SO₄ groups"}, {"frequency_cm-1": 644, "symmetry": "Bu (⊥ b)", "relative_intensity": 31, "raman_active": false, "kinetic_energy": "O 53%, S 37%", "motion": "bends SO₄ groups"}, {"frequency_cm-1": 671, "symmetry": "Ag", "relative_intensity": null, "raman_active": true, "kinetic_energy": "O 76%, S 24%", "motion": "bends SO₄ groups"}, {"frequency_cm-1": 914, "symmetry": "Au (∥ b)", "relative_intensity": 10, "raman_active": false, "kinetic_energy": "O 60%, S 38%", "motion": "stretches S–O antisymmetrically"}, {"frequency_cm-1": 921, "symmetry": "Ag", "relative_intensity": null, "raman_active": true, "kinetic_energy": "O 90%", "motion": "stretches S–O"}, {"frequency_cm-1": 922, "symmetry": "Bu (⊥ b)", "relative_intensity": 14, "raman_active": false, "kinetic_energy": "O 89%", "motion": "stretches S–O"}, {"frequency_cm-1": 937, "symmetry": "Bg", "relative_intensity": null, "raman_active": true, "kinetic_energy": "O 58%, S 42%", "motion": "stretches S–O antisymmetrically"}, {"frequency_cm-1": 992, "symmetry": "Bu (⊥ b)", "relative_intensity": 100, "raman_active": false, "kinetic_energy": "O 71%, S 27%", "motion": "stretches S–O antisymmetrically"}, {"frequency_cm-1": 1021, "symmetry": "Ag", "relative_intensity": null, "raman_active": true, "kinetic_energy": "O 71%, S 29%", "motion": "stretches S–O antisymmetrically"}, {"frequency_cm-1": 1343, "symmetry": "Ag", "relative_intensity": null, "raman_active": true, "kinetic_energy": "O 60%, S 40%", "motion": "stretches S–O antisymmetrically"}, {"frequency_cm-1": 1345, "symmetry": "Bu (⊥ b)", "relative_intensity": 25, "raman_active": false, "kinetic_energy": "O 60%, S 40%", "motion": "stretches S–O antisymmetrically"}]}, "ground_state": {"method": "r²SCAN+U+rVV10", "program": "dft", "energy_above_hull_meV_per_atom": 63, "magnetic_order": "antiferromagnetic"}, "notes_on_the_results": {"notes": ["The Born charges, as means over directions and each element's atoms, are 3.51 for Mn, 3.67 for S and −1.36 for O. A line's dipole needn't follow from the mean Born charges, since their principal values run from 1.60 to 5.73 for Mn, from 1.71 to 6.68 for S and from −4.02 to −0.48 for O.", "The remaining notes are on the crystal's structure and ground state.", "The crystal's relaxation moved far from the starting structure."]}, "run_times": {"this_property": ["r²SCAN+U+rVV10 finite-difference Γ-point phonons with their ground state (22 atoms, 63 k-points, spin-polarised): 4.4 min on 16 vCPUs (Intel Xeon).", "r²SCAN+U+rVV10 single point with Berry-phase polarisation, 21 runs (22 atoms, 100 k-points, spin-polarised): 5 to 37 s each on 16 vCPUs, summing to 7.5 min.", "HSE06 single point (22 atoms, 18 k-points, spin-polarised): 11 s on 16 vCPUs (AMD EPYC).", "HSE06 DFPT permittivity and Born charges with their ground state (22 atoms, 18 k-points, further k-points of its own for the field's response, spin-polarised): 3.7 min on 32 vCPUs (AMD EPYC).", "Together these used 5.2 vCPU-hours."]}}